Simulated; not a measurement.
{"formula": "CoTaO4", "space_group": "P2/c", "property": "relaxed structure and formation energy", "method": {"name": "r²SCAN+U (U = 2.3 eV on Co)", "program": "dft", "known_error": "On oxides and halides with a U in our tests, it missed measured formation enthalpies by 0.03 eV per atom and volumes by 1% on average. Its competing phases and elements may have used any of our builds. Put on one zero, their energies agreed within 0.13 meV per atom in nine of ten, but about one magnetic run in fifty ended in another state."}, "notes": ["A learned potential took the relaxation's first steps, and DFT finished it. No distortion of lower symmetry was looked for, except any that an order of spins or orbitals brings, so the crystal may be unstable against one.", "The values with spin–orbit coupling rest on a further run, with no atom moved. All the others leave it out.", "The hull is built from a list of measured and predicted phases of these elements, in the same method. Most of those were relaxed by a learned potential and then loosely by DFT, which in a few left the potential's cell as it was.", "The energies of the metals with a U, and of O₂, F₂ and Cl₂, each have a shift that is fitted to measured formation enthalpies.", "A label such as O1 counts that element's sites, in the structure's order.", "The formation energy is relative to Co's fitted energy, bcc Ta and O₂'s fitted energy.", "In a compound of low-spin Fe, Co or Ni without moments, the gap in r²SCAN+U can be too wide as well as too narrow."], "values": {"formation_energy_eV_per_atom": -2.313, "energy_above_hull_meV_per_atom": 60, "band_gap_eV": 1.98, "gap_is_direct": false, "least_direct_gap_eV": 2.06, "density_g_per_cm3": 8.37, "volume_Å3_per_atom": 10.04, "magnetic_order": "none", "formation_energy_with_spin_orbit_eV_per_atom": -2.312, "band_gap_with_spin_orbit_eV": 1.97, "least_direct_gap_with_spin_orbit_eV": 2.06, "dimensions_of_bonding": 3, "is_polar": false, "nearest_neighbours_Å": {"Co–O": 1.89, "Ta–O": 1.92}, "neighbours": {"Co": "6 O (2 at 1.89, 2 at 1.91 and 2 at 1.95 Å) [CoO₆ octahedron, angles 81 to 94°]", "Ta": "6 O (2 at 1.92, 2 at 1.96 and 2 at 2.09 Å) [TaO₆ octahedron, angles 79 to 106°]", "O1": "2 Co at 1.89 and 1.91 Å and 1 Ta at 1.92 Å", "O2": "1 Co at 1.95 Å and 2 Ta at 1.96 and 2.09 Å"}, "shortest_distances_of_other_pairs_Å": {"Co–Co": 2.9, "Ta–Ta": 3.14, "Co–Ta": 3.38}, "lowest_mixture_of_other_formulas": [{"formula": "Ta2O5", "space_group": "C2/c", "share_of_atoms": 0.583, "formation_energy_eV_per_atom": -3.196, "structure_is_by_analogy": true}, {"formula": "Co3O4", "space_group": "Fd-3m", "share_of_atoms": 0.389, "formation_energy_eV_per_atom": -1.309, "structure_is_from": "the Materials Project"}, {"formula": "O2", "share_of_atoms": 0.028}], "energy_above_that_mixture_meV_per_atom": 60}, "structure": {"cell": {"a": 4.483, "b": 5.458, "c": 4.928, "beta": 91.62}, "sites": [["Co", "2e", 0, 0.1404, 0.25], ["Ta", "2f", 0.5, 0.6779, 0.25], ["O", "4g", 0.2237, 0.1092, 0.9267], ["O", "4g", 0.2668, 0.3832, 0.4144]], "relaxed_in": "r²SCAN+U (U = 2.3 eV on Co)", "before_relaxation": {"source": "a calculated one from the Open Quantum Materials Database", "space_group": "P2/c", "cell": {"a": 4.616, "b": 5.586, "c": 4.974, "beta": 91.6}, "sites": [["Co", "2e", 0, 0.1589, 0.25], ["Ta", "2f", 0.5, 0.6818, 0.25], ["O", "4g", 0.2325, 0.1125, 0.9207], ["O", "4g", 0.2709, 0.3883, 0.4136]]}}, "notes_on_the_results": {"notes": ["Through its 6 O, Co shares edges with 2 Co, and corners with 8 Ta. Through its 6 O, Ta shares edges with 2 Ta, and corners with 8 Co.", "Another structure of this formula, one built by analogy with a form of FeTaO₄, in space group I4_1md, lies 12 meV per atom above the crystal.", "This is the lowest state found from six collinear starts. With the two compared states relaxed and with the full k-points, this state lies 81 meV per Co below parallel spins. Of the final runs with clear moments, the lowest is antiferromagnetic, with moments of up to 3.0 μB, and lies 59 meV per Co above the ground state.", "Occupations of the d shells' natural orbitals, out of 1 for each spin, with U = 2.3 eV on Co: Co, 0.99 × 3, 0.32, 0.31 in both spins.", "A run that starts from free atoms' orbitals, with high parallel spins, ends instead in another insulating state with moments of 3.0 μB. That lies 86 meV per atom above the lowest state that a search of the orbitals finds, with both on a starting guess that a learned potential had relaxed and DFT hadn't.", "The band gap is indirect, from the zone-boundary point k = (0.5, 0.5, 0) to a point near k = (0.14, 0, −0.27). The least direct gap lies at the zone-boundary point k = (0.5, 0.5, 0). Here k is in the reciprocal axes of the conventional cell."]}, "run_times": {"relaxation_and_ground_state": ["The learned potential PET-OMat, first guess at the structure, which DFT may not use (12 atoms): 8 s on 4 vCPUs (Intel Xeon).", "r²SCAN+U single point, 11 runs (12 atoms): from 7 s (48 k-points, light settings) to 21 s (144 k-points, spin-polarised, light settings) on 4 vCPUs (AMD EPYC), summing to 2.9 min.", "r²SCAN+U single point, 5 runs (spin-polarised): from 9 s (24 atoms, 72 k-points, light settings) to 14 s (24 atoms, 150 k-points) on 16 vCPUs (AMD EPYC), summing to 57 s.", "r²SCAN+U search for the lowest filling of the orbitals, 2 runs (12 atoms, spin-polarised, light settings): 4.0 min (3×3×3 k-mesh) and 4.3 min (24 k-points) on 4 vCPUs (AMD EPYC).", "r²SCAN+U relaxation, 4 runs: from 12 s (12 atoms, 300 k-points, 6 steps) to 19 s (24 atoms, 36 k-points, spin-polarised, 8 steps) on 16 vCPUs (AMD EPYC), summing to 58 s.", "r²SCAN+U single point with band energies (12 atoms, 300 k-points, bands at 167 k-points): 12 s on 16 vCPUs (AMD EPYC).", "r²SCAN+U single point with band energies, 2 runs (12 atoms, 300 k-points): 16 s (bands at 30 k-points) and 17 s (bands at 36 k-points) on 4 vCPUs (AMD EPYC).", "r²SCAN+U+SOC single point with band energies (12 atoms, 48 k-points, bands at 15 k-points): 10 s on 16 vCPUs (AMD EPYC).", "Together these used 84 vCPU-minutes."]}}